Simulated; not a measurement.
{"formula": "Y3Cu4Zn4", "space_group": "Immm", "property": "optical response and colour of a metal", "method": {"name": "r²SCAN", "program": "dft", "known_error": "In our tests on 21 metals, its reflectance near 633 nm missed the measured one by 4 percentage points in the median, but by 19 to 28 in copper, TiN and AuAl₂, and in an earlier test by 38 in VN."}, "notes": ["The spectrum is that of independent particles, without local fields or spin–orbit coupling. The free electrons' damping isn't calculated, but taken as 0.1 eV. The transitions between bands are smeared by 0.1 eV, and their lifetimes, which would smooth peaks and dips, are left out.", "A reflectance is a flat surface's at normal incidence, and the colour is that of its mirror reflection in daylight. They and ε are means over polarisations. The film is free-standing and has that mean ε, and the sunlight is AM1.5G. The sphere is far smaller than the wavelength, and a value for a range is a mean over photon energy.", "r²SCAN puts the filled d bands of Cu too high, so any transitions from them begin too low, in a true metal by some tenths of an eV.", "The lowest plasmon is taken as the first energy at which ε₁ rises through zero with an ε₂ under 2, or under 5 if that zero is sharp. The strongest peak of energy loss can lie far higher. Over 8 eV ε₁ often grazes zero, so the plasmon can be many eV wide, and another zero could have counted. Its energy hasn't been tested against measurement."], "values": {"unscreened_plasma_energy_of_free_electrons_eV": 4.26, "least_unscreened_plasma_energy_over_polarisations_eV": 3.79, "polarisation_of_plasmon_and_onset": "along a", "lowest_plasmon_eV": 13.14, "interband_onset_eV": null, "reflectance_percent": {"450 nm": 60, "550 nm": 58, "633 nm": 67, "650 nm": 69}, "permittivity_at_633_nm": {"ε1": -11, "ε2": 14}, "interband_ε2": {"0.5 eV": 112, "0.75 eV": 61, "1 eV": 38, "1.25 eV": 31, "1.5 eV": 23, "2 eV": 13, "3 eV": 8.4, "5 eV": 5.7}, "plasmonic_quality_−ε1/ε2_at_633_nm": 0.81, "colour_CIELAB": {"L*": 82, "a*": 5, "b*": 1, "C*": 5}, "sunlight_absorbed_by_an_opaque_piece_percent": 31, "daylight_through_a_10_nm_film_percent": 34, "width_of_hyperbolic_range_eV": 0.0, "absorption_of_a_small_sphere_in_water_um2_per_um3": {"400 to 700 nm": 22, "700 to 1350 nm": 4.0}, "mean_interband_ε2_from_800_to_2500_nm": 47}, "structure": {"cell": {"a": 4.054, "b": 6.997, "c": 13.712}, "sites": [["Y", "2a", 0, 0, 0], ["Y", "4j", 0.5, 0, 0.3722], ["Cu", "4h", 0, 0.1803, 0.5], ["Cu", "4i", 0, 0, 0.2183], ["Zn", "8l", 0, 0.3113, 0.3296]], "relaxed_in": "r²SCAN", "starting_structure": "a calculated one from the Alexandria database"}, "ground_state": {"method": "r²SCAN", "program": "dft", "energy_above_hull_meV_per_atom": 50, "magnetic_order": "none"}, "notes_on_the_results": {"notes": ["The free electrons' plasma energy is 4.26 eV (5.0 along a, 3.8 along b and 3.9 along c). The plasmon is given for light polarised along a, where the crystal conducts best. With the transitions between bands, the lowest plasmon lies at 13.14 eV, where that polarisation's ε₁ rises through zero and ε₂, with the free electrons' part, is 0.61.", "Up to 8 eV, the mean ε₂ of the transitions between bands has a local peak of 6.2 at 5.2 eV. For light polarised along a, the ε₂ of the transitions between bands is already over 1 at 0.3 eV, the lowest energy that is looked at, so no onset is given. A clear window, in which it stays under 1 just above the plasmon, is looked for only where the plasmon lies under 5 eV.", "At 633 nm, depending on the polarisation, it reflects 69% along a, 64% along b and 69% along c, a contrast of 5 points.", "Between 0.5 and 5 eV, a small sphere of it in water absorbs with its most prominent peak at 2.12 eV, where its cross-section for each volume is 19 μm² per μm³ and ε is −2.6 + 6.2i for the polarisation that absorbs most. By 5 eV that cross-section has risen further, to 73. The sphere's plasmon needs ε₁ near −3.5 and a small ε₂.", "From 2.22 eV to 2.66 eV, ε₁ is negative for one polarisation and positive for another. But to count as hyperbolic it has to be larger in size than ε₂ in both, and no such range is 0.05 eV wide. Within that stretch it comes nearest at 2.36 eV, where ε is −9.3 + 8.1i along a, 5.1 + 8.7i along b and −11 + 13i along c."]}, "run_times": {"this_property": ["r²SCAN single point with independent-particle optics (11 atoms, 432 k-points, 154 bands, k·p interpolation between the k-points): 4.1 min on 4 vCPUs (Intel Xeon)."]}}